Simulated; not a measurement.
{"formula": "RbNaCN2", "space_group": "P2/c", "property": "refractive index and optical absorption", "method": {"name": "r²SCAN by independent particles, moved to HSE06's gap, without excitons, local fields, phonons or spin–orbit coupling", "program": "dft", "known_error": "In our tests on 54 crystals with direct gaps over 1.2 eV, it missed the refractive index measured below the gap by 3% on average, while Abbe numbers were about a quarter too high, and absorption near the edge was often only half the measured."}, "notes": ["Local fields, which are strong in a molecule or a molecular ion, would lower the index most along its bonds, and can halve the birefringence.", "The remaining notes are on the crystal's structure and ground state.", "The gap in r²SCAN is typically 20 to 30% too narrow, by our tests."], "structure": {"cell": {"a": 6.137, "b": 4.114, "c": 7.037, "beta": 103.52}, "sites": [["Rb", "2e", 0, 0.2252, 0.25], ["Na", "2f", 0.5, 0.9558, 0.25], ["C", "2b", 0.5, 0.5, 0], ["N", "4g", 0.3307, 0.331, 0.9896]], "relaxed_in": "r²SCAN", "starting_structure": "a calculated one from the Alexandria database"}, "values": {"refractive_index_at_long_wavelengths": 1.7, "electronic_permittivity": 2.88, "refractive_index_at_589_nm": 1.73, "refractive_index_at_589_nm_by_polarisation": {"nearly perpendicular to the ab plane": 1.55, "along b": 1.71, "at 5° from a": 1.91}, "birefringence_at_long_wavelengths": 0.326, "birefringence_at_589_nm": 0.358, "abbe_number": 31, "onset_of_direct_absorption_at_1_per_μm_eV": 5.07, "onset_above_band_gap_eV": 0.88, "onset_of_direct_absorption_at_10_per_μm_eV": 5.55, "direct_absorption_at_589_nm_per_μm": 0, "efficiency_of_an_ideal_solar_cell_0.5_μm_thick_by_direct_absorption_percent": 0.0}, "ground_state": {"method": "r²SCAN", "program": "dft", "energy_above_hull_meV_per_atom": 49, "magnetic_order": "none"}, "notes_on_the_results": {"notes": ["Every transition is moved up by 0.74 eV, which makes the least direct gap 4.45 eV, as in HSE06. The band gap in HSE06 is 4.19 eV, and without phonons nothing is absorbed between the two.", "The transition across r²SCAN's least direct gap, at Γ, is forbidden or nearly so: its Kane energy 2|p|²/m is under 0.01 eV. The first transition at that point whose mean Kane energy is 1 eV or more lies 1.04 eV higher.", "Direct absorption that is under 1 per μm, but can still matter in a thick piece, begins at the least direct gap of 4.45 eV.", "Some polarisation reaches 1 per μm at 4.97 eV, and at 5.12 eV all of them do, a spread of 0.15 eV. The first polarisation lies at 17° from a and the last along b, 90° apart.", "Up to 11 eV, the mean ε₂, smoothed by 0.1 eV, has peaks of 4.2 at 7.2 eV and 4.5 at 7.8 eV.", "The onsets share the error of HSE06's gap. In our tests on crystals other than halides to which it gave 4 to 6 eV, HSE06 missed 14 measured band gaps by 0.4 eV on average, nearly always too narrow, and 28 edges of absorption by as much, either way."]}, "run_times": {"this_property": ["HSE06 single point with band energies (10 atoms, 45 k-points, bands at 8 k-points): 9 s on 16 vCPUs (Intel Xeon).", "r²SCAN single point with independent-particle optics (10 atoms, 100 k-points, 50-point k-mesh for the optics, 68 bands, k·p interpolation between the k-points): 52 s on 4 vCPUs (Intel Xeon).", "r²SCAN single point with independent-particle optics (10 atoms, 100 k-points, 1 k-point for the optics, 20 empty bands): 21 s on 4 vCPUs (Intel Xeon).", "Together these used 7.3 vCPU-minutes."]}}